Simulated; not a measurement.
{"formula": "NiIr2", "space_group": "P-3m1", "property": "altermagnetism and spin splitting", "method": {"name": "r²SCAN", "program": "dft", "known_error": "Its classing of a given order agreed with a second analysis for all 137 antiferromagnets in our tests, so it is as sure as the calculated order and structure."}, "notes": ["The values leave out spin–orbit coupling.", "The remaining notes are on the crystal's structure and ground state.", "r²SCAN can give a metal moments that are too large, or that the real one lacks, and can choose the wrong order."], "caution": "The crystal's structure or ground state is in some doubt; see the notes after the results.", "structure": {"cell": {"a": 2.68, "c": 6.362}, "sites": [["Ni", "1a", 0, 0, 0], ["Ir", "2d", "1/3", "2/3", 0.3243]], "relaxed_in": "r²SCAN", "starting_structure": "a calculated one from the Alexandria database"}, "values": {"is_altermagnet": false, "largest_spin_moment_within_a_sphere_μB": 0.64}, "ground_state": {"method": "r²SCAN", "program": "dft", "energy_above_hull_meV_per_atom": 43, "magnetic_order": "antiferromagnetic", "kind_of_order_is_decided_in_this_method": false}, "notes_on_the_results": {"notes": ["In the calculated order, spins are parallel out to 5.36 Å, and opposed in all of the Ni–Ni pairs at 6.36 Å and in all at 6.90 Å. The real crystal's pattern can be another.", "It isn't an altermagnet, since a translation takes one spin's atoms to the other's, which makes the two spins' bands the same at every k-point. None of the orders that were searched is one.", "The remaining notes are on the crystal's structure and ground state.", "Another structure of this formula, one from Alexandria in space group Immm, lies 36 meV per atom below the crystal.", "The magnetic order is undecided, since the lowest states are too close to rank with confidence."]}}